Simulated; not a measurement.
{"formula": "RbVP2S7", "space_group": "C2", "property": "phonon spectrum", "method": {"name": "harmonic phonons by finite displacements in r²SCAN+rVV10", "program": "The DFT code for the forces and phonopy 4.13 for the dynamical matrices, with our own scripts for the force constants, their interpolation and the sums", "known_error": "In our tests of r²SCAN on magnetic insulators, mostly with a U, the highest optical frequency at Γ, without any longitudinal shift, was typically 1% from the measured one and at worst 35% (17 crystals), and the entropy, which lacks the spins' part, up to 22% too low (4). Those tests had phonopy's usual interpolation, and not this one, which hasn't been tested against measurement. It's least sure for the softest sound waves, which it can make too stiff or too soft, and so for the displacements, above all in layers, chains or molecules."}, "notes": ["The force constants are from frozen waves at 6 distinct wavevectors, on a superlattice that is at least 12 Å across.", "The LO–TO splitting is from Born charges and ε∞ found by perturbation theory with PBEsol+U, on the crystal as relaxed in PBEsol+U, with a U of 2.4 eV on V, so the longitudinal modes and the highest frequency are less sure than the rest.", "The optical frequencies at Γ are without the shift of the longitudinal modes.", "The sums over the modes are given whether or not the crystal survives to each temperature, and leave out anharmonicity, thermal expansion and the spins' part.", "An instability between the calculated wavevectors could be missed, as could a weak one to a uniform strain.", "The Debye temperature is that of a Debye spectrum with the same mean frequency, and can lie far from the usual one, which rests on the sound waves.", "Wavevectors q are in the reciprocal axes of the conventional cell.", "The remaining notes are on the crystal's structure and ground state.", "Without a U, the gap in r²SCAN+rVV10 of a compound with moments on an open d shell can be several times too narrow.", "r²SCAN+rVV10 can choose the wrong magnetic order, or give one to a crystal that really has none."], "values": {"has_imaginary_modes": false, "highest_frequency_cm-1": 630, "optical_frequencies_at_gamma_cm-1": [24, 43, 62, 79, 109, 113, 121, 123, 163, 165, 172, 198, 205, 207, 227, 246, 251, 254, 267, 302, 306, 330, 390, 402, 457, 524, 581, 586, 598, 599], "highest_longitudinal_frequency_at_gamma_cm-1": 626, "frequencies_at_zone_boundary_cm-1": {"q = (1, 0, 1/2)": [21, 51, 52, 68, 82, 87, 92, 101, 126, 127, 135, 136, 167, 177, 190, 203, 223, 236, 243, 251, 273, 291, 296, 301, 312, 390, 400, 455, 523, 583, 589, 600, 620], "q = (0, 0, 1/2)": [29, 29, 43, 47, 58, 81, 84, 90, 114, 119, 119, 161, 162, 171, 199, 206, 207, 226, 248, 251, 255, 267, 302, 307, 330, 390, 400, 458, 523, 583, 586, 597, 608], "q = (1/2, 1/2, 1/2)": [30, 42, 53, 59, 74, 86, 90, 106, 115, 125, 130, 138, 159, 177, 191, 210, 211, 213, 245, 262, 266, 289, 296, 307, 325, 394, 402, 459, 524, 584, 590, 598, 616], "q = (1/2, 1/2, 0)": [38, 45, 47, 51, 62, 86, 93, 107, 119, 122, 132, 138, 162, 175, 190, 209, 211, 214, 246, 263, 267, 291, 296, 310, 326, 398, 401, 461, 526, 584, 589, 594, 620], "q = (1, 0, 0)": [42, 43, 51, 59, 70, 84, 90, 102, 125, 130, 136, 137, 164, 176, 191, 205, 219, 237, 246, 252, 273, 292, 299, 300, 316, 392, 400, 457, 526, 580, 589, 590, 630]}, "dispersion_cm-1": {"(ζ, 0, 0)": {"ζ = 0": [0, 0, 0, 25, 43, 62, 85, 109, 113, 123, 130, 163, 165, 172, 203, 205, 208, 227, 250, 253, 254, 299, 302, 307, 330, 402, 403, 466, 524, 581, 596, 598, 609], "ζ = 1/2*": [32, 43, 46, 57, 67, 93, 96, 110, 119, 120, 124, 139, 160, 174, 193, 204, 208, 226, 249, 256, 275, 287, 302, 306, 323, 398, 403, 464, 525, 581, 587, 599, 617], "ζ = 1": [42, 43, 51, 59, 70, 84, 90, 102, 125, 130, 136, 137, 164, 176, 191, 205, 219, 237, 246, 252, 273, 292, 299, 300, 316, 392, 400, 457, 526, 580, 589, 590, 630]}, "(0, ζ, 0)": {"ζ = 0": [0, 0, 0, 24, 47, 62, 79, 109, 113, 121, 123, 163, 165, 178, 198, 205, 207, 227, 246, 251, 267, 269, 306, 310, 330, 390, 402, 457, 527, 581, 586, 599, 626], "ζ = 1/2*": [28, 37, 42, 47, 65, 71, 95, 111, 114, 121, 130, 144, 162, 177, 192, 204, 221, 230, 247, 255, 262, 277, 303, 313, 320, 391, 402, 457, 527, 582, 585, 595, 627], "ζ = 1": [42, 43, 51, 59, 70, 84, 90, 102, 125, 130, 136, 137, 164, 176, 191, 205, 219, 237, 246, 252, 273, 292, 299, 300, 316, 392, 400, 457, 526, 580, 589, 590, 630]}, "(0, 0, ζ)": {"ζ = 0": [0, 0, 0, 31, 43, 62, 80, 113, 115, 121, 123, 163, 165, 172, 198, 205, 208, 227, 246, 251, 254, 268, 302, 307, 330, 391, 402, 457, 524, 581, 586, 598, 607], "ζ = 1/4*": [19, 24, 35, 42, 51, 63, 81, 107, 114, 119, 122, 161, 164, 171, 199, 205, 207, 226, 248, 250, 254, 268, 302, 307, 330, 390, 401, 457, 524, 582, 586, 598, 608], "ζ = 1/2": [29, 29, 43, 47, 58, 81, 84, 90, 114, 119, 119, 161, 162, 171, 199, 206, 207, 226, 248, 251, 255, 267, 302, 307, 330, 390, 400, 458, 523, 583, 586, 597, 608]}}, "density_of_states": {"bin_width_cm-1": 40, "percent_of_modes": [4, 12, 12, 9, 9, 9, 10, 10, 2, 3, 3, 3, 0, 3, 8, 4]}, "mean_frequency_cm-1": 253, "mean_frequency_by_element_cm-1": {"Rb": 58, "V": 207, "P": 399, "S": 246}, "debye_temperature_of_the_mean_frequency_K": 486, "widest_gap_cm-1": 59, "branch_groups": [{"branches": 25, "range_cm-1": [0, 331], "kinetic_energy_percent": {"S": 66, "Rb": 12, "V": 12}}, {"branches": 2, "range_cm-1": [390, 404], "kinetic_energy_percent": {"S": 84, "P": 16}}, {"branches": 1, "range_cm-1": [455, 466], "kinetic_energy_percent": {"S": 72, "P": 27}}, {"branches": 1, "range_cm-1": [523, 527], "kinetic_energy_percent": {"P": 54, "S": 45}}, {"branches": 4, "range_cm-1": [580, 630], "kinetic_energy_percent": {"P": 60, "S": 39}}], "zero_point_energy_meV_per_atom": 47.1, "vibrational_free_energy_meV_per_atom": {"50 K": 46, "100 K": 43, "200 K": 26, "298 K": 0, "600 K": -118, "1000 K": -333}, "vibrational_entropy_J_per_K_mol_atoms": {"50 K": 4.1, "100 K": 10.4, "200 K": 21.1, "298 K": 29.1, "600 K": 45.0, "1000 K": 57.4}, "isochoric_heat_capacity_J_per_K_mol_atoms": {"50 K": 6.3, "100 K": 12.2, "200 K": 18.5, "298 K": 21.3, "600 K": 23.9, "1000 K": 24.5}, "isochoric_specific_heat_at_298_K_J_per_g_K": 0.555, "mean_on_site_force_constant_N_per_m": {"Rb": 21, "V": 158, "P": 366, "S": 158}, "rms_displacement_along_one_axis_at_298_K_Å": {"Rb": 0.202, "V": 0.116, "P": 0.11, "S": 0.135}, "rms_displacement_along_one_axis_at_0_K_Å": {"Rb": 0.064, "V": 0.049, "P": 0.049, "S": 0.059}, "rms_displacement_by_axis_at_298_K_Å": {"Rb": {"a": 0.172, "b": 0.261, "c": 0.157}, "V": {"a": 0.105, "b": 0.109, "c": 0.13}, "P": {"a": 0.099, "b": 0.106, "c": 0.123}, "S": {"a": 0.132, "b": 0.133, "c": 0.14}}}, "structure": {"cell": {"a": 8.589, "b": 9.572, "c": 6.431, "beta": 97.83}, "sites": [["Rb", "2a", 0, 0, 0], ["V", "2b", 0, 0.3837, 0.5], ["P", "4c", 0.198, 0.7398, 0.5851], ["S", "2b", 0, 0.875, 0.5], ["S", "4c", 0.1322, 0.5672, 0.7286], ["S", "4c", 0.1602, 0.3589, 0.2116], ["S", "4c", 0.1915, 0.221, 0.6732]], "relaxed_in": "r²SCAN+rVV10", "starting_structure": "a calculated one from the Materials Project"}, "ground_state": {"method": "r²SCAN+rVV10", "program": "dft", "energy_above_hull_meV_per_atom": 0, "magnetic_order": "antiferromagnetic"}, "notes_on_the_results": {"notes": ["For the interpolation, each force constant, apart from the dipoles' part, which is summed by Ewald's method, is shared among its pair's periodic images, with weights that fall as the seventh power of their distance, and the shares are then adjusted to meet Born and Huang's conditions of rotational invariance and zero stress. That leaves the modes at the superlattice's own wavevectors as they were calculated.", "The zone's boundary is listed only where a wave doubles the cell. The softest mode there has 78% of its kinetic energy on Rb and 17% on S, and moves the atoms mostly along b. Rb moves furthest.", "The forces are those of its calculated antiferromagnetic order at 0 K.", "The dispersion's lines are in the reciprocal axes of the conventional cell, and run from Γ up to the wave that doubles the primitive cell. A point with * is interpolated, which is least sure for the lowest branches, and can make a real mode imaginary, or an imaginary one real. At ζ = 0 the longitudinal modes have their shift for that direction."]}, "run_times": {"this_property": ["r²SCAN+rVV10 single point, 155 runs (spin-polarised): from 34 s (22 atoms, 120 k-points) to 2.6 min (44 atoms, 60 k-points) on 16 vCPUs (AMD EPYC), summing to 3.2 h.", "PBEsol+U single point, 4 runs (22 atoms, spin-polarised): from 12 s (12 k-points, light settings) to 19 s (20 k-points) on 4 vCPUs (AMD EPYC), summing to 66 s.", "PBEsol+U single point (22 atoms, 84 k-points, spin-polarised): 17 s on 16 vCPUs (AMD EPYC).", "PBEsol+U search for the lowest filling of the orbitals, 2 runs (22 atoms, 6 k-points, spin-polarised, light settings): 10 to 35 s each on 4 vCPUs (AMD EPYC).", "PBEsol+U relaxation (22 atoms, 20 k-points, spin-polarised, 7 steps): 18 s on 16 vCPUs (AMD EPYC).", "PBEsol+U single point with band energies, 2 runs (22 atoms, 84 k-points, spin-polarised): 16 s (bands at 16 k-points) and 35 s (bands at 57 k-points) on 16 vCPUs (AMD EPYC).", "PBEsol+U DFPT permittivity and Born charges with their ground state (22 atoms, 54 k-points, further k-points of its own for the field's response, spin-polarised): 1.8 min on 16 vCPUs (AMD EPYC).", "phonopy, phonon spectrum and thermal properties from given force constants (11 atoms): 3 s on 4 vCPUs (AMD EPYC).", "phonopy, phonon spectrum and thermal properties from given force constants (11 atoms): 22 s on 1 vCPU (Intel Xeon).", "phonopy, phonon density of states from given force constants (11 atoms): 7 s on 1 vCPU (Intel Xeon).", "phonopy, phonon dispersion from given force constants (11 atoms): 1 s on 1 vCPU (Intel Xeon).", "Together these used 52 vCPU-hours."]}}